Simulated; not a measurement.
{"material": "amorphous Ge₃₄As₃₂Te₃₄", "family": "selector and phase-change alloys", "design": {"base": "Ge", "second": "Te", "second_percent": 34, "third": "As", "third_percent": 32, "fourth": null, "fourth_percent": 0}, "nominal_atomic_percent": {"As": 32.0, "Ge": 34.0, "Te": 34.0}, "method": "One cell of this glass, which learned potentials quenched from the melt and DFT then relaxed. One cell's values scatter about the glass's. The melts were cooled under a load, which was chosen to bring six trial glasses near their measured densities. So fast a quench leaves more disorder than a real glass has, and the composition may really crystallise or unmix. VASP then calculated the cells in r²SCAN+rVV10 at one k-point, without spin. A cell counts as relaxed if no force is over 0.15 eV/Å. A learned potential proposes how the ions follow a strain or a field, and directions in which it slides are pinned. That can leave one cell's modulus a fifth too high. The moduli are Voigt's averages, an upper bound. Neighbours are counted within 0.4 Å of the sum of their covalent radii but not across four-membered rings, and their means are over the atoms. The mean bond length averages each kind of bond's median. The formation energy is from the elements' crystals and molecules, whose runs had their own cutoff and k-meshes, with no correction. The electrons' responses are plain r²SCAN's. The spectrum is of independent electrons on a finer mesh, with the empty bands raised by HSE06's shift. Tauc's line is fitted where α is 100,000 to 400,000 per cm. The index is at 1550 nm, from that spectrum alone. The index leaves out the defects' absorption, below the Tauc gap or under 0.25 eV in r²SCAN. A nearly gapless cell's index can be a fifth from the others'.", "check_against_measurements": {"summary": "Against measurements on chalcogenide films and glasses, this method's mean error, and its root-mean-square error in a change, were: density 3% low and 4% (32 cases, and 1 with no value); Young's modulus 14% low and 20% (32 cases); index 7% high and 11% (18 cases); dielectric constant κ 4% high and 24% (8 cases, and 2 with no value); Tauc gap 22% low and 29% (27 cases). Over amorphous materials of all sorts, they were 1% high and 2% for 50 bond lengths, and 1% high and 13% for 53 coordination numbers. Between like materials the Tauc gap did no better than predicting no change. There were too few cases to judge dielectric constant κ. No formation energy or thermal conductivity was compared.", "properties": {"density": {"bar": "met", "least_change_taken_as_resolved": "10%"}, "Young's modulus": {"bar": "missed, with an error in a change of 20%, against a bar of 13% and 44% for predicting no change", "least_change_taken_as_resolved": "22%"}, "refractive index": {"bar": "missed, with an error in a change of 11%, against a bar of 3.5% and 22% for predicting no change", "least_change_taken_as_resolved": "13%"}, "mean bond length": {"bar": "missed, with an error in a change of 2.7% among films, against a bar of 2% and 22% for predicting no change", "least_change_taken_as_resolved": "4%"}, "mean coordination number": {"bar": "missed, with an error in a change of 13% (15% among films), against a bar of 10% and 69% for predicting no change", "least_change_taken_as_resolved": "17%"}}, "failed": {"Tauc gap, between like materials": "an error in a change of 29%, against a bar of 9% and 24% for predicting no change"}}, "atoms_in_the_cell": {"As": 32, "Ge": 34, "Te": 34}, "density_g_per_cm3": 5.144, "youngs_modulus_gpa": 25.976, "mean_coordination": 3.0, "mean_bond_length_angstrom": 2.568, "formation_energy_ev_per_atom": 0.077, "static_dielectric_constant": 20.861, "refractive_index": 4.285, "tauc_gap_ev": 0.616, "bulk_modulus_gpa": 21.189, "shear_modulus_gpa": 10.024, "electronic_dielectric_constant": 14.379, "hse06_gap_between_levels_at_gamma_ev": 0.728, "failures": [], "structure_from_the_learned_potential": {"cubic_cell_side_angstrom": 14.388, "positions_angstrom": {"As": [[13.744, 1.994, 7.821], [8.032, 6.417, 14.343], [5.504, 6.622, 9.536], [11.22, 4.164, 5.395], [5.066, 3.024, 7.215], [5.382, 8.534, 4.705], [1.27, 3.329, 8.682], [8.957, 8.77, 11.489], [4.231, 6.348, 4.599], [3.955, 11.678, 10.801], [8.368, 2.04, 9.397], [7.089, 9.969, 10.307], [7.827, 6.656, 2.437], [3.229, 6.995, 8.585], [0.233, 5.892, 7.031], [4.481, 13.733, 13.175], [8.77, 9.527, 5.693], [10.592, 0.684, 6.307], [6.268, 0.78, 9.854], [5.681, 2.742, 0.682], [3.73, 9.081, 7.379], [1.725, 4.048, 6.328], [7.001, 8.279, 8.373], [11.299, 4.649, 9.164], [10.026, 11.251, 7.02], [10.976, 6.983, 8.442], [1.667, 12.431, 11.49], [4.701, 2.67, 9.628], [10.309, 7.977, 4.488], [6.416, 3.056, 3.088], [12.259, 1.724, 9.828], [10.72, 12.824, 5.211]], "Ge": [[9.815, 0.478, 13.639], [10.154, 6.237, 6.219], [12.881, 5.331, 10.941], [7.732, 12.06, 0.497], [2.586, 0.157, 6.648], [8.823, 7.178, 9.622], [12.311, 0.663, 13.648], [3.002, 11.093, 8.611], [1.688, 0.429, 11.05], [0.633, 13.58, 5.327], [1.957, 6.562, 3.421], [4.36, 12.385, 3.748], [12.797, 4.212, 7.269], [10.785, 11.909, 2.187], [13.808, 1.312, 11.658], [14.202, 6.673, 4.768], [5.716, 5.415, 2.834], [4.208, 4.718, 1.012], [2.681, 1.366, 8.943], [7.79, 3.965, 0.142], [3.826, 5.244, 6.874], [7.54, 2.987, 7.216], [2.019, 1.127, 2.614], [6.665, 8.784, 2.615], [6.441, 0.831, 12.419], [13.064, 11.959, 5.489], [12.638, 8.601, 4.992], [12.756, 8.459, 11.937], [5.568, 8.328, 11.274], [11.681, 11.605, 13.018], [3.587, 9.898, 3.749], [9.416, 0.035, 8.342], [5.927, 7.365, 13.482], [12.012, 0.766, 2.738]], "Te": [[12.426, 2.671, 0.883], [9.192, 2.865, 12.604], [5.599, 9.66, 0.393], [2.455, 8.491, 1.806], [3.757, 1.453, 4.644], [3.227, 9.366, 11.781], [11.497, 13.606, 9.723], [12.951, 9.911, 7.228], [12.635, 5.099, 3.419], [0.554, 11.917, 9.132], [13.855, 10.062, 13.56], [7.954, 10.904, 3.55], [3.797, 5.913, 13.163], [8.948, 3.442, 2.407], [1.796, 9.465, 5.635], [7.85, 5.154, 10.882], [5.228, 13.699, 1.289], [0.115, 3.727, 12.245], [1.833, 4.327, 2.034], [1.779, 12.776, 3.083], [4.273, 12.589, 6.826], [11.388, 6.436, 12.792], [13.097, 13.257, 1.013], [0.049, 7.335, 10.334], [7.815, 12.461, 7.825], [8.257, 13.129, 12.327], [11.055, 10.096, 10.639], [10.024, 10.221, 0.247], [3.007, 1.52, 13.021], [9.114, 14.194, 1.7], [7.659, 5.489, 6.382], [8.254, 1.324, 5.275], [13.329, 10.456, 3.309], [14.218, 1.481, 4.294]]}}, "structure_relaxed_by_dft": {"cubic_cell_side_angstrom": 14.377, "positions_angstrom": {"As": [[13.723, 1.963, 7.81], [8.058, 6.349, 14.365], [5.544, 6.509, 9.475], [11.206, 4.155, 5.34], [5.059, 3.028, 7.177], [5.375, 8.526, 4.759], [1.237, 3.321, 8.687], [9.0, 8.746, 11.449], [4.185, 6.381, 4.627], [4.165, 11.612, 10.754], [8.346, 2.044, 9.429], [7.118, 9.905, 10.229], [7.78, 6.631, 2.486], [3.226, 6.977, 8.636], [0.219, 5.861, 7.046], [4.294, 13.779, 13.09], [8.723, 9.535, 5.702], [10.566, 0.709, 6.336], [6.236, 0.742, 9.706], [5.64, 2.688, 0.749], [3.712, 9.073, 7.457], [1.708, 4.02, 6.328], [7.022, 8.197, 8.293], [11.26, 4.666, 9.157], [9.994, 11.241, 7.045], [11.032, 6.979, 8.38], [2.078, 12.507, 11.778], [4.692, 2.664, 9.589], [10.299, 8.012, 4.499], [6.395, 3.041, 3.128], [12.225, 1.687, 9.793], [10.72, 12.855, 5.256]], "Ge": [[9.761, 0.356, 13.563], [10.149, 6.226, 6.185], [12.899, 5.362, 10.911], [7.717, 11.91, 0.317], [2.586, 0.155, 6.637], [8.871, 7.165, 9.579], [12.283, 0.628, 13.634], [2.973, 11.1, 8.665], [1.736, 0.423, 11.045], [0.61, 13.652, 5.327], [1.944, 6.59, 3.446], [4.355, 12.37, 3.724], [12.765, 4.185, 7.254], [10.755, 11.852, 2.175], [13.801, 1.283, 11.623], [14.177, 6.681, 4.794], [5.662, 5.415, 2.857], [4.205, 4.711, 1.006], [2.668, 1.36, 8.912], [7.768, 3.913, 0.201], [3.803, 5.246, 6.895], [7.543, 3.007, 7.238], [2.005, 1.109, 2.54], [6.614, 8.766, 2.624], [6.386, 0.745, 12.299], [13.058, 12.006, 5.555], [12.626, 8.623, 5.093], [12.826, 8.575, 11.894], [5.659, 8.231, 11.231], [11.565, 11.651, 12.957], [3.575, 9.904, 3.803], [9.415, 0.027, 8.392], [5.97, 7.302, 13.466], [11.899, 0.804, 2.768]], "Te": [[12.352, 2.693, 0.859], [9.164, 2.78, 12.662], [5.589, 9.6, 0.367], [2.408, 8.555, 1.844], [3.696, 1.475, 4.626], [3.296, 9.306, 11.66], [11.576, 13.541, 9.632], [13.036, 9.995, 7.312], [12.574, 5.145, 3.37], [0.607, 11.897, 9.358], [13.856, 10.259, 13.494], [7.892, 10.894, 3.585], [3.826, 5.85, 13.102], [8.936, 3.383, 2.481], [1.791, 9.521, 5.704], [7.948, 5.183, 10.918], [5.079, 13.597, 1.191], [0.109, 3.736, 12.244], [1.794, 4.381, 1.999], [1.76, 12.775, 3.097], [4.228, 12.534, 6.747], [11.439, 6.54, 12.756], [13.04, 13.278, 1.094], [0.101, 7.386, 10.304], [7.786, 12.473, 7.797], [8.216, 13.03, 12.158], [11.063, 10.146, 10.592], [9.991, 10.145, 0.209], [3.001, 1.708, 12.96], [9.071, 14.075, 1.626], [7.645, 5.528, 6.404], [8.217, 1.333, 5.288], [13.391, 10.457, 3.417], [14.203, 1.542, 4.216]]}}, "run_times": ["melt and quench on a learned NEP in LAMMPS, and an anneal on PET-MAD-S 1.6, 6 runs (100 atoms): 931 to 1,310 s each on 4 vCPUs (AMD EPYC).", "r²SCAN+rVV10 relaxation in VASP, 6 runs (100 atoms): 529 to 937 s each on 16 vCPUs (AMD EPYC, Intel Xeon).", "r²SCAN response to a field in VASP, 3 runs (100 atoms): 1,293 to 2,306 s each on 16 vCPUs (AMD EPYC, Intel Xeon).", "r²SCAN+rVV10 force constants in VASP, 3 runs (100 atoms): 515 to 688 s each on 16 vCPUs (AMD EPYC).", "r²SCAN+rVV10 elastic constants in VASP, 6 runs (100 atoms): 848 to 1,078 s each on 16 vCPUs (AMD EPYC, Intel Xeon).", "HSE06 levels in VASP, 4 runs (100 atoms): 180 to 231 s each on 16 vCPUs (AMD EPYC, Intel Xeon).", "r²SCAN optical spectrum in VASP, 4 runs (100 atoms): 348 to 593 s each on 16 vCPUs (AMD EPYC, Intel Xeon).", "r²SCAN response to a field in VASP, with no result: 90 s on 16 vCPUs (AMD EPYC)."]}